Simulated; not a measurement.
{"formula": "Np2H2IBr3", "space_group": "P3m1", "property": "magnetic ordering temperature, exchange couplings and magnons", "method": {"name": "r²SCAN+rVV10 fit to collinear orders' energies, with a classical Monte Carlo", "program": "The DFT code and UppASD 6.0.2", "known_error": "Our tests had too few crystals with such spins to give its error."}, "notes": ["These values belong to the calculated collinear order, which may well not be the real one, and another order would have others.", "The couplings are from the energies of collinear orders, with the relaxed crystal held. 20 runs were made, in cells of up to 32 atoms. The k-meshes have 12 to 72 points. The order's distortion, which is averaged out of the structure, is left out of these runs too. It lowers the calculated order, so the model can understate that order's stability and its ordering temperature.", "The Curie–Weiss temperature is much rougher than an ordering temperature, and can have the wrong sign where couplings compete.", "With the same couplings, quantum spins S would have mean-field and Curie–Weiss temperatures (S + 1)/S times as large as these classical ones.", "An element's sites are numbered as they come in the structure.", "The remaining notes are on the crystal's structure and ground state.", "A partly filled 5f shell has several states in r²SCAN, and a calculation can end in one that is up to 0.1 eV per atom above the lowest, with another gap and another ranking of the magnetic orders.", "The ground state's moments on neptunium are the spins alone, without the orbital moments that spin–orbit coupling brings. The real moments on neptunium, and their order, may be quite different, or they may vanish.", "r²SCAN puts the filled 5f levels of neptunium too high and the empty ones too low, so the real gap may be much wider than r²SCAN's, as it was by 1.5 to 2 eV in our tests of three dioxides.", "With spin–orbit coupling a gap in r²SCAN+rVV10 is usually too narrow, so it needn't be nearer the real one than the gap without.", "r²SCAN+rVV10 can choose the wrong magnetic order, or give one to a crystal that really has none."], "caution": "Some of these results are doubtful; see the notes after them.", "values": {"curie_temperature_K": null}, "structure": {"cell": {"a": 3.995, "c": 14.386}, "sites": [["Np", "1a", 0, 0, 0], ["Np", "1a", 0, 0, 0.4839], ["H", "1b", "1/3", "2/3", 0.4838], ["H", "1c", "2/3", "1/3", 0.9959], ["I", "1b", "1/3", "2/3", 0.8472], ["Br", "1b", "1/3", "2/3", 0.1341], ["Br", "1c", "2/3", "1/3", 0.3489], ["Br", "1c", "2/3", "1/3", 0.6185]], "relaxed_in": "r²SCAN+rVV10", "starting_structure": "a calculated one from the Open Quantum Materials Database"}, "ground_state": {"method": "r²SCAN+rVV10", "program": "dft", "energy_above_hull_meV_per_atom": 0, "magnetic_order": "ferrimagnetic"}, "notes_on_the_results": {"notes": ["The fit is too poor for any of the figures below to be given as a value. Such a misfit comes from couplings of more than two spins, from orbitals that are filled differently in different orders, or from longer couplings than could be fitted.", "They are fitted to E = −Σ J e·e over pairs of unit vectors, so a positive J favours parallel spins. There are 7 couplings, out to 8.0 Å, which take in those of longer bonds. Of the couplings, 3 are too small to tell from none, and taken as none. The fit has no separate term for one bond within that reach, at 7.99 Å, so its coupling is either missing or taken in by others. The fit misses the energies by 19 meV per spin, where those energies span 150 meV per spin. The spins are Np1 4.0 and Np2 4.0 μB, by the orders' net moments. Spin–orbit coupling is left out, and the functional describes the f moments of Np badly, so what follows may be far from the truth.", "The chief couplings in meV, each with the first atom's number of such neighbours and how their spins lie: Np2–Np2 +58.0 (6 at 4.00 Å, 67% opposed), −72.8 (6 at 6.92 Å, 33% opposed); Np1–Np1 +18.6 (6 at 6.92 Å, 33% opposed), −24.3 (6 at 7.99 Å, 67% opposed).", "All of one atom's couplings add up to: Np1 +85.8, Np2 −262 meV. In such a sum each counts as positive where it favours this order. In the model, parallel spins lie 13 meV per spin below this order, with the structure held.", "Cooled in UppASD, the model ends in a spiral or canted state, 160 meV per spin below this order. In that state the Np2–Np2 pairs at 4.00 Å that are opposed in this order have a mean cosine of +0.34, and the Np2–Np2 pairs at 6.92 Å that are parallel in this order have a mean cosine of −0.43.", "In a classical Monte Carlo (UppASD) the cooled state orders at 421 K, against 1010 K in mean field. That state isn't the collinear order that was calculated. In one direction its order has next to no stiffness, since its layers or chains are hardly coupled or since couplings cancel, and a lone layer or chain of such spins never quite orders. So the Monte Carlo's figure is only an estimate: the temperature at which the order spreads across the finite sample that was simulated, or across one of its layers. Whether and where the real crystal orders would depend on its anisotropy and on quantum fluctuations, which are left out. The Curie–Weiss temperature is −240 K for these classical spins.", "The remaining notes are on the crystal's structure and ground state.", "Its opposed Np moments are equal, as in an antiferromagnet, and it counts as ferrimagnetic only because the cell that was calculated lacks the symmetry that relates their sites in the structure that is given.", "In its magnetic order, a distortion shifts atoms by up to 0.09 Å, which is averaged out in the structure that is given.", "The ground state's band edges weren't searched for again with spin–orbit coupling, so its gap with that may be too wide."]}, "run_times": {"this_property": ["r²SCAN+rVV10 single point, 13 runs (spin-polarised): from 70 s to 35 min (both of those: 32 atoms, 12 k-points) on 16 vCPUs, summing to 3.3 h.", "r²SCAN+rVV10 single point, 7 runs (spin-polarised): from 2.0 min (8 atoms, 72 k-points) to 19 min (16 atoms, 24 k-points) on 4 vCPUs (Intel Xeon), summing to 63 min.", "UppASD, classical Heisenberg Monte Carlo temperature scan with the model's ground state (8 spins and 48 couplings per cell, supercells of some thousands of spins): 53 s on 16 vCPUs (Intel Xeon).", "Together these used 57 vCPU-hours."]}}